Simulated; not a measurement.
{"formula": "Co3Ni4Pt2", "space_group": "C2/m", "property": "relaxed structure and formation energy", "method": {"name": "r²SCAN", "program": "dft", "known_error": "On magnetic metals in our tests, it missed measured formation enthalpies by 0.08 eV per atom and volumes by 2% on average. Its competing phases and elements may have used any of our builds. Put on one zero, their energies agreed within 0.13 meV per atom in nine of ten, but about one magnetic run in fifty ended in another state."}, "notes": ["A learned potential took the relaxation's first steps, and DFT finished it. No distortion of lower symmetry was looked for, except any that an order of spins or orbitals brings, so the crystal may be unstable against one.", "The values with spin–orbit coupling rest on a further run, with no atom moved and the spins started along c. All the others leave it out.", "The hull is built from a list of measured and predicted phases of these elements, in the same method. Most of those were relaxed by a learned potential and then loosely by DFT, which in a few left the potential's cell as it was.", "In our tests the cohesive energies of 22 transition metals missed by 0.4 eV per atom on average, and a compound carries its elements' errors in proportion.", "The states at the Fermi level are averaged over about 0.1 eV.", "A label such as Co1 counts that element's sites, in the structure's order.", "The formation energy is relative to ferromagnetic fcc Co (lower in r²SCAN than its usual form), ferromagnetic fcc Ni and fcc Pt.", "Our list of phases has no other structure of this formula, so none was compared.", "r²SCAN puts the magnetic metals Cr, Fe and Co too low in energy beside many of their compounds, so one that has been made can seem unstable, most of all where that element is among its competing phases. In our tests, the formation energies of CoSb, Co₂P, Zr₂Co, HfCo₂, FeGe, FeSi and Cr₃Si lay about 0.1 to 0.2 eV per atom above measured ones, but those of Pt's alloys with Cr or Fe (CrPt₃, FePt, FePt₃ and Fe₃Pt) lay about as far below.", "r²SCAN can give a metal moments that are too large, or that the real one lacks, and can choose the wrong order."], "values": {"formation_energy_eV_per_atom": -0.064, "energy_above_hull_meV_per_atom": 34, "cohesive_energy_eV_per_atom": 4.97, "band_gap_eV": 0.0, "states_at_fermi_level_per_eV_per_atom": 0.86, "unenhanced_sommerfeld_coefficient_mJ_per_K2_per_mol_of_atoms": 2.04, "density_g_per_cm3": 12.51, "volume_Å3_per_atom": 11.82, "magnetic_order": "ferromagnetic", "kind_of_order_is_decided_in_this_method": true, "net_moment_μB_per_formula_unit": 9.59, "formation_energy_with_spin_orbit_eV_per_atom": -0.062, "band_gap_with_spin_orbit_eV": 0.0, "states_at_fermi_level_with_spin_orbit_per_eV_per_atom": 0.89, "dimensions_of_bonding": 3, "is_polar": false, "nearest_neighbours_Å": {"Co–Co": 2.45, "Ni–Ni": 2.49, "Co–Ni": 2.51, "Co–Pt": 2.53}, "neighbours": {"Co1": "8 Ni (2 at 2.53, 4 at 2.55 and 2 at 2.60 Å) and 4 Pt at 2.58 Å [cuboctahedron]", "Co2": "3 Co (1 at 2.45 and 2 at 2.58 Å), 6 Ni at 2.51 to 2.60 Å and 3 Pt (1 at 2.53 and 2 at 2.60 Å) [cuboctahedron]", "Ni1": "3 Ni (1 at 2.49 and 2 at 2.60 Å), 6 Co (2 at 2.51, 2 at 2.53 and 2 at 2.60 Å) and 3 Pt (1 at 2.54 and 2 at 2.56 Å) [cuboctahedron]", "Ni2": "4 Co (1 at 2.53, 2 at 2.55 and 1 at 2.59 Å), 4 Ni (2 at 2.55 and 2 at 2.60 Å) and 4 Pt (2 at 2.55, 1 at 2.56 and 1 at 2.58 Å) [cuboctahedron]", "Pt": "5 Co (1 at 2.53, 2 at 2.58 and 2 at 2.60 Å) and 7 Ni at 2.54 to 2.58 Å [cuboctahedron]"}, "shortest_distances_of_other_pairs_Å": {"Pt–Pt": 3.62}, "lowest_mixture_of_other_formulas": [{"formula": "Co2NiPt", "space_group": "Cmcm", "share_of_atoms": 0.642, "formation_energy_eV_per_atom": -0.117, "structure_is_from": "our own calculations"}, {"formula": "Ni3Pt", "space_group": "Pm-3m", "share_of_atoms": 0.247, "formation_energy_eV_per_atom": -0.09, "structure_is_from": "the Materials Project"}, {"formula": "CoNi8", "space_group": "I4/mmm", "share_of_atoms": 0.111, "formation_energy_eV_per_atom": -0.007, "structure_is_from": "Alexandria"}], "energy_above_that_mixture_meV_per_atom": 34}, "structure": {"cell": {"a": 8.007, "b": 3.62, "c": 7.696, "beta": 107.45}, "sites": [["Co", "2a", 0, 0, 0], ["Co", "4i", 0.3396, 0, 0.4483], ["Ni", "4i", -0.0011, 0, 0.3379], ["Ni", "4i", 0.3315, 0, 0.1096], ["Pt", "4i", 0.3338, 0, 0.7755]], "relaxed_in": "r²SCAN", "before_relaxation": {"source": "a calculated one from the Alexandria database", "space_group": "C2/m", "cell": {"a": 8.118, "b": 3.644, "c": 7.745, "beta": 108.1}, "sites": [["Co", "2a", 0, 0, 0], ["Co", "4i", 0.3398, 0, 0.4491], ["Ni", "4i", 0.0011, 0, 0.3379], ["Ni", "4i", 0.3327, 0, 0.1104], ["Pt", "4i", 0.3325, 0, 0.7751]]}}, "run_times": {"relaxation_and_ground_state": ["The learned potential PET-OMat, first guess at the structure, which DFT may not use (9 atoms): 8 s on 4 vCPUs (AMD EPYC).", "r²SCAN single point, 2 runs (9 atoms): 20 s (480 k-points, light settings) and 21 s (100 k-points, spin-polarised) on 4 vCPUs.", "r²SCAN single point, 37 runs (spin-polarised): from 12 s (9 atoms, 512 k-points, light settings) to 70 s (18 atoms, 256 k-points, light settings) on 16 vCPUs (AMD EPYC), summing to 19 min.", "r²SCAN relaxation, 4 runs (spin-polarised): from 34 s (9 atoms, 384 k-points, 6 steps) to 96 s (18 atoms, 192 k-points, 7 steps) on 16 vCPUs (AMD EPYC), summing to 3.5 min.", "r²SCAN single point, 3 runs (18 atoms, spin-polarised, light settings): from 91 s to 2.0 min (both of those: 256 k-points) on 16 vCPUs (AMD EPYC), summing to 5.3 min.", "r²SCAN single point with band energies, 2 runs (9 atoms, 960 k-points, bands at 273 k-points, spin-polarised): 37 to 39 s each on 16 vCPUs (AMD EPYC).", "r²SCAN single point with density of states (9 atoms, 192 k-points, 1,536-point k-mesh for the density of states, spin-polarised): 28 s on 16 vCPUs (AMD EPYC).", "r²SCAN+SOC single point with density of states (9 atoms, 192 k-points, 1,536-point k-mesh for the density of states): 77 s on 16 vCPUs (AMD EPYC).", "Together these used 8.3 vCPU-hours."]}}